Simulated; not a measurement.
{"formula": "SrMgPt2Al2", "space_group": "P-3m1", "property": "relaxed structure and formation energy", "method": {"name": "r²SCAN", "program": "our DFT code", "known_error": "On alloys and other crystals with few anions or none in our tests, it missed measured formation enthalpies by 0.05 eV per atom and volumes by 1.5% on average. Its competing phases and elements may have used one too. Put on one zero, their energies agreed within 0.13 meV per atom in nine of ten, but about one magnetic run in fifty ended in another state."}, "notes": ["A learned potential took the relaxation's first steps, and DFT finished it. No distortion of lower symmetry was looked for, except any that an order of spins or orbitals brings, so the crystal may be unstable against one.", "The values with spin–orbit coupling rest on a further run, with no atom moved. All the others leave it out. In our tests on six compounds, our DFT code and VASP differed by 0.01 eV per atom on average in the coupling's effect on the formation energy.", "The hull is built from a list of measured and predicted phases of these elements, in the same method. Most of those were relaxed by a learned potential and then loosely by DFT, which in a few left the potential's cell as it was.", "In our tests the cohesive energies of 22 transition metals missed by 0.4 eV per atom on average, and a compound carries its elements' errors in proportion.", "The states at the Fermi level are averaged over about 0.1 eV.", "The formation energy is relative to fcc Sr (ferromagnetic in r²SCAN, unlike the real metal; the moments lower that metal by about 8 meV per Sr atom), hcp Mg, fcc Pt and fcc Al.", "Our list of phases has no other structure of this formula, so none was compared."], "values": {"formation_energy_eV_per_atom": -0.94, "energy_above_hull_meV_per_atom": 0, "cohesive_energy_eV_per_atom": 4.61, "band_gap_eV": 0.0, "states_at_fermi_level_per_eV_per_atom": 0.45, "unenhanced_sommerfeld_coefficient_mJ_per_K2_per_mol_of_atoms": 1.05, "density_g_per_cm3": 7.54, "volume_Å3_per_atom": 20.42, "magnetic_order": "none", "formation_energy_with_spin_orbit_eV_per_atom": -0.921, "band_gap_with_spin_orbit_eV": 0.0, "states_at_fermi_level_with_spin_orbit_per_eV_per_atom": 0.42, "dimensions_of_bonding": 3, "is_polar": false, "nearest_neighbours_Å": {"Pt–Al": 2.54, "Mg–Al": 2.84, "Sr–Pt": 3.44}, "neighbours": {"Sr": "6 Pt at 3.44 Å, 6 Al at 3.48 Å and 2 Mg at 3.67 Å", "Mg": "6 Al at 2.84 Å, 6 Pt at 2.87 Å and 2 Sr at 3.67 Å", "Pt": "4 Al (3 at 2.54 and 1 at 2.62 Å), 3 Mg at 2.87 Å and 3 Sr at 3.44 Å", "Al": "4 Pt (3 at 2.54 and 1 at 2.62 Å), 3 Mg at 2.84 Å and 3 Sr at 3.48 Å"}, "shortest_distances_of_other_pairs_Å": {"Al–Al": 3.6, "Pt–Pt": 3.69}, "lowest_mixture_of_other_formulas": [{"formula": "Mg3Pt2Al", "space_group": "Fd-3m", "share_of_atoms": 0.333, "formation_energy_eV_per_atom": -0.853}, {"formula": "SrPt2Al2", "space_group": "I4/mmm", "share_of_atoms": 0.278, "formation_energy_eV_per_atom": -1.071, "structure_is_from": "OQMD"}, {"formula": "SrPtAl2", "space_group": "Cmcm", "share_of_atoms": 0.222, "formation_energy_eV_per_atom": -0.888, "structure_is_by_analogy": true}, {"formula": "SrPtAl", "space_group": "P4/nmm", "share_of_atoms": 0.167, "formation_energy_eV_per_atom": -0.947, "structure_is_from": "Alexandria"}], "energy_above_that_mixture_meV_per_atom": -3}, "structure": {"cell": {"a": 4.393, "c": 7.331}, "sites": [["Sr", "1a", 0, 0, 0], ["Mg", "1b", 0, 0, 0.5], ["Pt", "2d", "1/3", "2/3", 0.317], ["Al", "2d", "1/3", "2/3", 0.6741]], "relaxed_in": "r²SCAN", "before_relaxation": {"source": "a calculated one from the Alexandria database", "space_group": "P-3m1", "cell": {"a": 4.414, "c": 7.362}, "sites": [["Sr", "1a", 0, 0, 0], ["Mg", "1b", 0, 0, 0.5], ["Pt", "2d", "1/3", "2/3", 0.3141], ["Al", "2d", "1/3", "2/3", 0.6765]]}}, "notes_on_the_results": {"notes": ["No lower state came from starting with parallel or opposed spins."]}, "run_times": {"relaxation_and_ground_state": ["The learned potential PET-MAD, first guess at the structure, which DFT may not use (6 atoms): 11 s on 4 vCPUs (AMD EPYC).", "Our DFT code, r²SCAN single point, 10 runs: from 7 s (6 atoms, 384 k-points, light settings) to 22 s (6 atoms, 847 k-points) on 4 vCPUs (AMD EPYC), summing to 1.9 min.", "Our DFT code, r²SCAN single point, 2 runs (12 atoms, 160 k-points, spin-polarised, light settings): 9 to 12 s each on 16 vCPUs (AMD EPYC).", "Our DFT code, r²SCAN relaxation (6 atoms, 375 k-points, 4 steps): 12 s on 4 vCPUs (AMD EPYC).", "Our DFT code, r²SCAN relaxation (6 atoms, 847 k-points, 4 steps): 8 s on 16 vCPUs (AMD EPYC).", "Our DFT code, r²SCAN single point with band energies (6 atoms, 450 k-points, bands at 237 k-points): 23 s on 4 vCPUs (AMD EPYC).", "Our DFT code, r²SCAN single point with density of states (6 atoms, 196 k-points, 1,568-point k-mesh for the density of states): 12 s on 4 vCPUs (AMD EPYC).", "Our DFT code, r²SCAN+SOC single point with density of states (6 atoms, 196 k-points, 1,568-point k-mesh for the density of states): 13 s on 16 vCPUs (AMD EPYC).", "Together these used 23 vCPU-minutes."]}}